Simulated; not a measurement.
{"fragment": "CO", "formula": "CO", "face": "tetragonal WSi₂(112)", "about": "Part of a network of reactions for the thermal atomic layer deposition of WSi2 on itself. The slab was cut from the crystal at rev-vdW-DF2's lattice (a = 3.226, c = 7.858 Å), and is 8.4 Å thick, with its lowest 57% of atoms held and Si outermost. In rev-vdW-DF2 it had the lowest surface energy of 19 endings of 9 low-index faces that aren't polar, each in its smallest cell, at chemical potentials midway between those of the film's equilibria with its two neighbouring solids. In rev-vdW-DF2's tests of this slab with Cl, CO and an adatom, a finer k-mesh than the energies' moved an energy of adsorption by up to 0.005 eV (0.3%), a wider cell (where the site was the same) by 0.04 eV (2.4%), and more held layers by 0.09 eV (5.5%), where the percentages are of those energies' mean size. Its outer atoms shift off their symmetric places, in patterns that lie within 0.02 eV a cell of one another. The film is taken to be this form of the crystal, though it may grow in another, or be amorphous.", "method": "Plane-wave PAW DFT. rev-vdW-DF2 made the structures and vibrations, from starts that learned potentials proposed, and r²SCAN+rVV10, optB88-vdW and RPBE are single points on those structures. optB88-vdW is close kin to rev-vdW-DF2, so their agreement shows little, and RPBE has no dispersion, so it binds large fragments too weakly. A star marks what is adsorbed. Each fragment is alone in its cell on a clean face, where a film that grows is crowded and rough. Energies are electronic, with no zero-point energy unless they say so. The slab is W24Si60, with its lowest 48 atoms held, in a cell of 1.24 nm² by 25 Å, with a dipole correction. Its k-mesh is 2×2 shifted for structures and 3×3 for energies, which are extrapolated from a Gaussian smearing of 0.2 eV. Each energy had a search for lower electronic states. rev-vdW-DF2's also tested for a magnet, and the other methods have spin only where it found one. Free molecules and solids were relaxed in rev-vdW-DF2 too, in cells and meshes of their own, and each method has one cutoff for them and the slab. Atoms count as bonded within 1.22 times the sum of their covalent radii plus 0.1 Å, and hollows of different stacking aren't told apart. Wavenumbers are with the slab held still, so by the reduced mass the stretch of a bond to one of its atoms is too low, by up to about half where that atom is much the lighter.", "search": "The learned potential PET-MAD relaxed 40 starts, which were made by docking it at random sites. It then tried 16 changes to the lowest. Another learned potential relaxed 48 more starts. DFT relaxed 5 of the proposed structures.", "known_errors": ["Against 9 binding energies of H, O and small molecules on Ru, Rh and Ir, derived from measurements, the mean absolute error was 0.33 eV (29% of the mean size) in rev-vdW-DF2, 0.49 (43%) in r²SCAN+rVV10, 0.33 (29%) in optB88-vdW and 0.29 (25%) in RPBE. In rev-vdW-DF2, all of them were too strong. RPBE's error is mostly that of NH₃ and two alkanes, which it binds too weakly or not at all. In rev-vdW-DF2, 7 differences between them of over 0.2 eV (0.61 on average) were 25% off, and 100% had the right sign. So rev-vdW-DF2 missed our pass mark (0.2 eV and 25%, with differences under 50% off and 85% right in sign). Trends between faces are barely tested. No measured case had a halogen, a precursor or a large ligand, or was on Mo or a compound.", "A random 75 early fragments were searched again, about three times as hard and from another seed. In rev-vdW-DF2 that found a state over 0.1 eV lower (3% of a mean formation energy) in 6 of them, by at most 0.8 eV. The larger ones among them had had about 50 to 65 starts on PET-MAD, where later ones have 112."], "adsorption_energy_eV": {"reaction": "CO(g) → CO*", "rev-vdW-DF2": -0.85, "r²SCAN+rVV10": -0.83, "optB88-vdW": -0.82, "RPBE": -0.4, "range": "0.45 eV, 62% of their mean size (0.03 eV without RPBE)", "signs": "agree"}, "formation_energy_eV": {"reaction": "CH4(g) + H2O(g) → CO* + 3 H2(g)", "rev-vdW-DF2": 1.9, "r²SCAN+rVV10": 2.24, "optB88-vdW": 1.81, "RPBE": 2.32, "range": "0.51 eV, 25% of their mean size (0.43 eV without RPBE)", "signs": "agree"}, "desorption": {"about": "Whole, by detailed balance with an ideal gas, assuming that every collision sticks with no barrier, on 15 sites a nm². It may react sooner. The adsorbate's atoms vibrate harmonically on a rigid slab, with imaginary modes and those under 50 cm⁻¹ raised to that, which understates the entropy of what is loosely bound.", "°C": [200, 300, 400], "rev-vdW-DF2_zero_point_change_on_adsorbing_eV": 0.07, "free_energy_of_adsorption_at_10_Pa_eV": {"rev-vdW-DF2": [0.32, 0.56, 0.79], "r²SCAN+rVV10": [0.35, 0.58, 0.82], "optB88-vdW": [0.35, 0.59, 0.82], "RPBE": [0.78, 1.01, 1.25]}, "log10_rate_constant_per_s": {"rev-vdW-DF2": [7.6, 9.1, 10.0], "r²SCAN+rVV10": [7.9, 9.3, 10.2], "optB88-vdW": [7.9, 9.3, 10.2], "RPBE": [12.5, 13.1, 13.4], "range": [4.9, 4.0, 3.4], "range_without_RPBE": [0.3, 0.2, 0.2]}}, "in_rev-vdW-DF2": {"bonded": "C to 1 W", "bonds_to_the_slab_Å": {"C1–W(s)": [2.03]}, "own_bonds_Å": {"C1–O2": 1.17}, "bader_charge_e": -0.43, "bader_charges_e": {"C1": 0.68, "O2": -1.11}, "work_function_eV": {"clean": 4.63, "with_it": 4.83}, "d_band_centre_of_the_bonded_atoms_when_clean_eV": -0.31, "largest_move_of_a_slab_atom_Å": 0.37, "wavenumbers_cm-1": "55 120 390 410 442 1903", "poses_and_their_eV_above_it_on_the_structures_mesh": [["C to 1 W", 0.0], ["C to 2 Si and 1 W; O to 1 Si", 0.14], ["C to 1 Si", 0.24]], "structure_Å": "C1 0.00 0.00 0.96; O2 0.03 0.09 2.13; W(s) 0.06 -0.05 -1.06"}, "run_times": ["a search for a fragment's poses with the learned potential PET-MAD (86 atoms): 270 s on 16 vCPUs (AMD EPYC).", "relaxations with a learned potential, and not DFT (86 atoms): 10 s on one shared H100.", "rev-vdW-DF2 relaxation of a slab, 6 runs (84 to 86 atoms): 26 to 172 s each on 16 vCPUs (AMD EPYC).", "rev-vdW-DF2 single point on a slab, with a search for lower electronic states, 3 runs (84 to 86 atoms): 16 to 243 s each on 16 vCPUs (AMD EPYC).", "r²SCAN+rVV10 single point on a slab, with a search for lower electronic states, 2 runs (84 to 86 atoms): 82 to 137 s each on 16 vCPUs (AMD EPYC).", "optB88-vdW single point on a slab, with a search for lower electronic states, 2 runs (84 to 86 atoms): 29 to 38 s each on 16 vCPUs (AMD EPYC).", "RPBE single point on a slab, with a search for lower electronic states, 2 runs (84 to 86 atoms): 19 to 30 s each on 16 vCPUs (AMD EPYC).", "rev-vdW-DF2 force constants of an adsorbate by finite differences in the DFT code (86 atoms): 134 s on 16 vCPUs (AMD EPYC)."]}